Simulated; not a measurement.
{"formula": "MgCO3", "space_group": "Pnma", "property": "spin–orbit splittings at the band edges", "method": {"name": "r²SCAN with spin–orbit coupling", "program": "dft", "known_error": "In our tests on 11 semiconductors with no atom heavier than tellurium, r²SCAN's split-off energies were typically 5% under the measured ones (in Carrier and Wei, arXiv:cond-mat/0403409), while its gaps are usually too narrow, and its spin splittings have had only one test against measurement (Sakano et al., arXiv:1205.3005)."}, "notes": ["The bands, and so the gap, were made self-consistent with spin–orbit coupling, with no atom moved.", "The crystal has an inversion, which with time reversal keeps every level twofold, so no band's spins are split.", "Coordinates of k are in the reciprocal axes of the conventional cell.", "The remaining notes are on the crystal's structure and ground state.", "The gap in r²SCAN is typically 20 to 30% too narrow, by our tests."], "structure": {"cell": {"a": 5.844, "b": 7.561, "c": 4.339}, "sites": [["Mg", "4a", 0, 0, 0], ["C", "4c", 0.1344, 0.25, 0.4964], ["O", "4c", 0.0481, 0.25, 0.2262], ["O", "8d", 0.1829, 0.1031, 0.6317]], "relaxed_in": "r²SCAN", "starting_structure": "a calculated one from the Alexandria database"}, "values": {"r²SCAN_gap_without_the_coupling_eV": 5.4, "r²SCAN_gap_with_the_coupling_eV": 5.4, "valence_top_at": "near k = (0, 0, 0.29)", "conduction_bottom_at": "near k = (0, 0, 0.44)", "valence_spin_splitting_meV": 0, "valence_spin_splitting_coefficient_α_eV_Å": 0, "conduction_spin_splitting_meV": 0, "conduction_spin_splitting_coefficient_α_eV_Å": 0}, "ground_state": {"method": "r²SCAN", "program": "dft", "energy_above_hull_meV_per_atom": 41, "magnetic_order": "none"}, "notes_on_the_results": {"notes": ["Without the coupling, neither edge is a threefold level that lies clear of the other bands, so no split-off energy is given.", "The remaining notes are on the crystal's structure and ground state.", "The crystal lies 41 meV per atom above another structure of this formula, a measured one (COD 9000971) in space group R-3c."]}, "run_times": {"this_property": ["r²SCAN+SOC single point with band energies (20 atoms, 48 k-points, with a search for the band edges over many further k-points): 10 s on 16 vCPUs (AMD EPYC)."]}}